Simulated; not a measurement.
{"formula": "Sr3NiTa2O9", "space_group": "P-3m1", "property": "effective masses", "method": {"name": "r²SCAN+U without spin–orbit coupling or phonons, as the bare bands' conductivity masses, averaged over each edge's carriers at 300 K", "program": "The DFT code and BoltzTraP2 26.3.1", "known_error": "We have no test on magnets, whose masses depend strongly on the functional and the U."}, "notes": ["A carrier's mass is the harmonic mean over directions.", "The distance to the next band is the least at one k-point, among the states within 0.1 eV of the edge.", "The masses are averaged over magnetic domains.", "Spin–orbit coupling on its heavy atoms can change the masses markedly.", "The moments are held in their order, which a real crystal may have lost at 300 K. Another order, even of nearly the same energy, can halve or double a heavy mass.", "These masses can depend strongly on the U, and with the same U two codes differed by a quarter in one of our tests. Real carriers in such a crystal may hop as small polarons, which are left out.", "The remaining notes are on the crystal's structure and ground state.", "In our tests on oxides of divalent Mn or Ni, the gap in r²SCAN with a U was mostly too narrow, by up to 1.8 eV.", "r²SCAN+U can choose the wrong magnetic order, or give one to a crystal that really has none."], "values": {"electron_mass_mₑ": 1.0, "electron_masses_by_direction_mₑ": {"in the ab plane": 0.87, "along c": 1.7}, "electron_density_of_states_mass_mₑ": 0.99, "effective_density_of_conduction_states_at_300_K_per_cm3": 2.5e+19, "distance_to_the_next_conduction_band_of_its_spin_eV": 0.13, "hole_mass_mₑ": 1.2, "hole_density_of_states_mass_mₑ": 4.1, "effective_density_of_valence_states_at_300_K_per_cm3": 2.1e+20, "distance_to_the_next_valence_band_of_its_spin_eV": 0.03}, "structure": {"cell": {"a": 5.644, "c": 6.951}, "sites": [["Sr", "1a", 0, 0, 0], ["Sr", "2d", "1/3", "2/3", 0.3403], ["Ni", "1b", 0, 0, 0.5], ["Ta", "2d", "1/3", "2/3", 0.8214], ["O", "3e", 0.5, 0, 0], ["O", "6i", 0.169, 0.831, 0.6722]], "relaxed_in": "r²SCAN+U (U = 2.4 eV on Ni)", "starting_structure": "a calculated one, made by putting other elements into a structure from the Materials Project or the Crystallography Open Database and relaxing it with the learned potential PET-OMat"}, "ground_state": {"method": "r²SCAN+U", "program": "dft", "energy_above_hull_meV_per_atom": 0, "magnetic_order": "antiferromagnetic"}, "notes_on_the_results": {"notes": ["The magnetic cell is twice as large as the crystal's primitive cell. That folds the bands, so the next band can be the same one, brought from another wavevector."]}, "run_times": {"this_property": ["r²SCAN+U single point with band energies, 5 runs (30 atoms, 144 k-points, spin-polarised): from 52 s (bands at 46 k-points) to 3.6 min (bands at 292 k-points) on 16 vCPUs (AMD EPYC), summing to 9.8 min.", "BoltzTraP2, band interpolation and Boltzmann transport (30 atoms, 22 bands, 563 irreducible k-points): 11 s on 4 vCPUs (AMD EPYC).", "Together these used 2.6 vCPU-hours."]}}